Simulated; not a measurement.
{"formula": "Cs2Hg3S4", "space_group": "Ibam", "property": "the gap and the moments in HISS, a hybrid with two range separations", "method": {"name": "a middle-range hybrid, starting from the crystal as relaxed in r²SCAN+rVV10", "program": "dft", "run_in": "HISS", "in_general": "HISS has exact exchange only at middle range (Lucero et al., 2012). Spin–orbit coupling and zero-point motion are left out. Allowing for those, in our tests it usually beat HSE06 in main-group semiconductors above 1.5 eV (tetrahedral ones mostly within 0.3), copper and silver halides, and wide-gap ionic crystals, though there it stays too narrow. Narrower gaps were too wide, and transition-metal oxides' by up to 3 eV. The DFT code gives the levels and the moments, and our own scripts find the band edges among them.", "caveats": ["The authors of HISS fitted its three parameters partly to the band gaps of a small set of solids, and this crystal may have been among them."]}, "notes": ["The DFT code calculated the crystal as relaxed in r²SCAN+rVV10, with no atom moved, in HISS, which has exact exchange only at middle range, on PBE: at most 36%, where two electrons are 0.8 Å apart, and none where they meet or are far apart."], "values": {"band_gap_by_HISS_in_eV": 3.36, "excess_of_the_least_direct_gap_over_the_band_gap_by_HISS_in_eV": 0}, "structure": {"cell": {"a": 6.252, "b": 11.627, "c": 14.379}, "sites": [["Cs", "8j", 0.2407, 0.3799, 0], ["Hg", "4a", 0, 0, 0.25], ["Hg", "8g", 0, 0.3431, 0.25], ["S", "16k", 0.2215, 0.1326, 0.1414]], "relaxed_in": "r²SCAN+rVV10", "starting_structure": "a measured one from the Crystallography Open Database"}, "notes_on_the_results": {"notes": ["Band gap (HISS): 3.36 eV, direct, at Γ. The valence bands are as high at a point near k = (0.2, 0, 0), to within 0.01 eV. r²SCAN+rVV10's own gap is 2.26 eV, and direct. Here k is in the reciprocal axes of the conventional cell."]}, "run_times": {"this_calculation": ["HISS single point with band energies (18 atoms, 24 k-points, bands at 3 k-points): 1.8 min on 32 vCPUs (AMD EPYC)."]}}